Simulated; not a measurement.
{"formula": "LaVO4", "space_group": "P2_1/c", "property": "point defect", "of": {"defect": "V vacancy"}, "method": {"name": "HSE06 supercell at one k-point, with the atoms held where r²SCAN left them after a search in PBEsol, and corrected for its size", "program": "VASP 6.6.1, with our DFT code for the band gap and the permittivities, and pydefect 0.10.1 for the correction", "known_error": "This sort of defect wasn't checked systematically, but donors' levels deeper than 0.1 eV were 0.3 eV from measured ones on average, and anion vacancies' 0.5 eV."}, "notes": ["Charges from +3 to −5 were calculated, in a supercell of 72 atoms whose images lie 9.9 Å apart. There, at one mean-value k-point, away from Γ, VASP relaxed 73 defect structures with PBEsol, and then, with r²SCAN, the best at each charge that the defect held. A relaxation stops, often at its first step in the second functional, once it is predicted to gain under 4 meV more in the first or 8 meV in the second, and that gain is counted. One that runs out of steps may have up to 50 meV left. The size correction (after Kumagai and Oba) uses a static permittivity of 13.4 to 18.7 by axis.", "Only the nearest neighbours are listed, so longer bonds may be left out.", "The remaining notes are on the crystal's structure and ground state.", "A real form can lie above another if it is made at high pressure or temperature. DFT can also misrank two forms, as r²SCAN puts rutile above anatase, and hcp Co above bcc.", "In our tests on thirteen oxides of pentavalent V, the gap in r²SCAN was from 13% narrower than the measured one to 30% wider, and more often wider."], "caution": "Some of these results are doubtful; see the notes after them.", "values": {"host_band_gap_eV": 5.15, "stable_charges": null, "transition_levels": [{"charges": "+2/+1", "above_valence_band_eV": 2.05, "below_conduction_band_eV": 3.1}, {"charges": "+1/0", "above_valence_band_eV": 2.56, "below_conduction_band_eV": 2.59}, {"charges": "0/-1", "above_valence_band_eV": 2.88, "below_conduction_band_eV": 2.27}, {"charges": "-1/-2", "above_valence_band_eV": 3.04, "below_conduction_band_eV": 2.11}, {"charges": "-2/-3", "above_valence_band_eV": 3.15, "below_conduction_band_eV": 2.0}, {"charges": "-3/-5", "above_valence_band_eV": 3.56, "below_conduction_band_eV": 1.59}]}, "structure": {"cell": {"a": 6.724, "b": 7.29, "c": 8.4, "beta": 125.73}, "sites": [["La", "4e", 0.1756, 0.1564, 0.2781], ["V", "4e", 0.3138, 0.6649, 0.1988], ["O", "4e", 0.1116, 0.6562, 0.6141], ["O", "4e", 0.1814, 0.0016, 0.7541], ["O", "4e", 0.3424, 0.6054, 0.0181], ["O", "4e", 0.391, 0.2202, 0.1183]], "relaxed_in": "r²SCAN", "starting_structure": "a measured one from the Crystallography Open Database"}, "ground_state": {"method": "r²SCAN", "program": "our DFT code", "energy_above_hull_meV_per_atom": 10, "magnetic_order": "none"}, "notes_on_the_results": {"notes": ["VASP then ran HSE06 on nine of the defect's structures and on the perfect cell, with the atoms held. Those are the states that were stable in r²SCAN or might become so, and the hybrid hasn't tested any other charge. The valence-band top is the perfect cell's highest level, moved by r²SCAN's step from its k-point to the true top, and the gap of 5.2 eV is HSE06's by our DFT code.", "The study in r²SCAN has these doubts. A separate search, for the crystal's doping limits, found this defect lower, with a formation energy at the valence-band top of 24.98 eV at a charge of −6. So which charges are stable isn't settled, nor is any level or energy that this undercuts. The hybrid ran only on its structures, so a level beside a charge of −6 isn't settled here either.", "As the Fermi level rises through the gap, the defect's charge seems to go from +2 to +1, then 0, then −1, then −2, then −3, then −5. (+2/+1) lies 2.05 eV above the valence-band top and 3.10 eV below the conduction-band bottom. (+1/0) lies 2.56 eV above the valence-band top and 2.59 eV below the conduction-band bottom. (0/−1) lies 2.88 eV above the valence-band top and 2.27 eV below the conduction-band bottom. (−1/−2) lies 3.04 eV above the valence-band top and 2.11 eV below the conduction-band bottom. (−2/−3) lies 3.15 eV above the valence-band top and 2.00 eV below the conduction-band bottom. (−3/−5) lies 3.56 eV above the valence-band top and 1.59 eV below the conduction-band bottom. It takes more than one electron at once (negative U), and there the charge −4 lies 0.70 eV higher.", "Counting from the valence-band top, the study from r²SCAN's energies, in the same gap, has (+3/+2) at 0.47 eV; (+2/+1) at 2.17 eV; (+1/0) at 2.32 eV; (0/−2) at 2.78 eV; (−2/−3) at 3.05 eV; (−3/−5) at 3.44 eV.", "At a charge of −5, its 4 nearest O (at first 1.69 to 1.72 Å away) move by 0.2 to 0.6 Å outwards. At a charge of −3, one O atom nearby moves 1.5 Å, and then has 1 O at 1.47 Å, while 2 other O atoms move 0.9 to 1.2 Å away from the site. At a charge of −2, with one unpaired electron and 96% of the atoms' spin on two O, one O atom nearby moves 1.2 Å away from the site, and then has 1 V at 1.90 Å and 2 La at 2.32 to 2.36 Å, while 3 other O atoms move 0.6 to 0.9 Å, and two O have formed a bond of 1.35 Å. At a charge of −1, one O atom nearby moves 2.5 Å, into the empty site, and then has 1 O at 1.46 Å, while 2 other O atoms move 1.3 Å, and 3 atoms have between them formed 2 O–O bonds of 1.46 Å. At a charge of 0, with one unpaired electron and 96% of the atoms' spin on three O, one O atom nearby moves 1.5 Å, into the empty site, and then has 2 O at 1.36 Å.", "At a charge of +3, HSE06 leaves a force of 1.8 eV/Å, net of any in the perfect cell, on an atom of a localised state that misses being stable by 0.17 eV, so that state might gain up to some tenths of an eV by relaxing.", "At a charge of −3 at least one starting structure didn't settle, or rearranged the whole cell, and is left out. At a charge of −3 or above, the vacancy's holes can bond the anions around it in many ways. So further starting structures brought those anions together, or moved one towards the empty site. The most promising new structures, if any, were also relaxed in r²SCAN, and count where it finds them clearly lower. A still lower one isn't ruled out. At a charge of −5 the correction for the cell's size is 3.0 eV. It takes the charge as a point, and hasn't been tested here at so high a charge, so what rests on that state is less sure than usual.", "The charges −1 and −2 are stable by 0.08 eV at most, which is within this method's error, so they may not all be stable. In such a compound of V, HSE06's gap may be too wide as well as too narrow, and the levels' depths err with it.", "The remaining notes are on the crystal's structure and ground state.", "The crystal lies 10 meV per atom above another structure of this formula, one from the Materials Project in space group I4_1/amd."]}, "run_times": {"this_property": ["Our DFT code, r²SCAN single point (24 atoms, 36 k-points): 26 s on 4 vCPUs (Intel Xeon).", "Our DFT code, HSE06 single point with band energies (24 atoms, 20 k-points, bands at 3 k-points): 2.5 min on 16 vCPUs (AMD EPYC).", "Our DFT code, r²SCAN single point with band energies (24 atoms, 60 k-points, bands at 4 k-points): 11 s on 16 vCPUs (AMD EPYC).", "Our DFT code, r²SCAN DFPT Γ-point phonons, permittivity and Born charges with their ground state (24 atoms, 36 k-points, further k-points of its own for the field's response): 1.7 min on 16 vCPUs (AMD EPYC).", "pydefect, finite-size charge corrections, 90 runs: 2 to 4 s each on 4 vCPUs, summing to 3.6 min.", "Its runs, timed or not, include those on the perfect crystal, and the semilocal search for the defect's structures."]}}